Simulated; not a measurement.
{"formula": "La4As2SeS", "space_group": "Imma", "property": "optical response and colour of a metal", "method": {"name": "r²SCAN+rVV10", "program": "dft", "known_error": "In our tests on 21 metals, its reflectance near 633 nm missed the measured one by 4 percentage points in the median, but by 19 to 28 in copper, TiN and AuAl₂, and in an earlier test by 38 in VN."}, "notes": ["The spectrum is that of independent particles, without local fields or spin–orbit coupling. The free electrons' damping isn't calculated, but taken as 0.1 eV. The transitions between bands are smeared by 0.1 eV, and their lifetimes, which would smooth peaks and dips, are left out.", "A reflectance is a flat surface's at normal incidence, and the colour is that of its mirror reflection in daylight. They and ε are means over polarisations. The film is free-standing and has that mean ε, and the sunlight is AM1.5G. The sphere is far smaller than the wavelength, and a value for a range is a mean over photon energy. The dip is the lowest clear local minimum from 390 to 750 nm, and its place is only rough.", "r²SCAN+rVV10 misplaces the f levels of La, so the transitions from or to them are unreliable.", "The lowest plasmon is taken as the first energy at which ε₁ rises through zero with an ε₂ under 2, or under 5 if that zero is sharp. The strongest peak of energy loss can lie far higher."], "values": {"unscreened_plasma_energy_of_free_electrons_eV": 4.06, "least_unscreened_plasma_energy_over_polarisations_eV": 3.91, "polarisation_of_plasmon_and_onset": "none, as they are those of the mean ε", "lowest_plasmon_eV": 1.49, "interband_onset_eV": null, "width_of_clear_window_above_plasmon_eV": 0.47, "reflectance_percent": {"450 nm": 28, "550 nm": 26, "633 nm": 17, "650 nm": 15}, "permittivity_at_633_nm": {"ε1": 5.5, "ε2": 1.2}, "dip_in_reflectance": {"wavelength_nm": 390, "reflectance_percent": 24}, "interband_ε2": {"0.5 eV": 2.3, "0.75 eV": 0.75, "1 eV": 0.34, "1.25 eV": 0.23, "1.5 eV": 0.24, "2 eV": 1.1, "3 eV": 5.2, "5 eV": 7.4}, "colour_CIELAB": {"L*": 56, "a*": -10, "b*": -6, "C*": 11}, "sunlight_absorbed_by_an_opaque_piece_percent": 58, "daylight_through_a_10_nm_film_percent": 66, "width_of_hyperbolic_range_eV": 0.0, "absorption_of_a_small_sphere_in_water_um2_per_um3": {"400 to 700 nm": 9.2, "700 to 1350 nm": 23}, "mean_interband_ε2_from_800_to_2500_nm": 0.58}, "structure": {"cell": {"a": 8.588, "b": 8.606, "c": 12.151}, "sites": [["La", "8h", 0, 0.0051, 0.2505], ["La", "8i", 0.2492, 0.25, 0.4974], ["As", "4a", 0, 0, 0], ["As", "4c", 0.25, 0.25, 0.25], ["Se", "4d", 0.25, 0.25, 0.75], ["S", "4b", 0, 0, 0.5]], "relaxed_in": "r²SCAN+rVV10", "starting_structure": "a calculated one from the Alexandria database"}, "ground_state": {"method": "r²SCAN+rVV10", "program": "dft", "energy_above_hull_meV_per_atom": 5, "magnetic_order": "none"}, "notes_on_the_results": {"notes": ["The free electrons' plasma energy is 4.06 eV (4.2 along a, 3.9 along b and 4.1 along c). With the transitions between bands, the lowest plasmon lies at 1.49 eV, where the mean ε₁ rises through zero and ε₂, with the free electrons' part, is 0.74.", "Up to 8 eV, the mean ε₂ of the transitions between bands has local peaks of 6.2 at 2.6 eV and 8.5 at 6.9 eV. It is already over 1 at 0.3 eV, the lowest energy that is looked at, so no onset is given. But it falls under 1 higher up. Counting only energies below 5 eV, it stays there longest from 0.68 eV, and that stretch ends at 1.96 eV. It stays under 1 from the plasmon up to 1.96 eV, which is a clear window of 0.47 eV.", "Between 0.5 and 5 eV, a small sphere of it in water absorbs with its most prominent peak at 1.28 eV, where its cross-section for each volume is 136 μm² per μm³ and ε is −3.5 + 0.99i. The sphere's plasmon needs ε₁ near −3.5 and a small ε₂."]}, "run_times": {"this_property": ["r²SCAN+rVV10 single point with independent-particle optics (16 atoms, 5×5×5 k-mesh, 315 bands, k·p interpolation between the k-points): 1.9 min on 16 vCPUs (AMD EPYC)."]}}